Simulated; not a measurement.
{"formula": "Mg3MoN3", "space_group": "Cmcm", "property": "band gap and magnetic moments under pressure", "method": {"name": "r²SCAN, from cells of slightly less and more volume with the shape and atoms relaxed, at 0 K", "program": "dft", "known_error": "In our tests of r²SCAN on nine mostly stiff crystals without moments, the gap's dE/d ln V was on average 1.0 eV from the measured one and its dE/dP 7 meV per GPa, though a soft crystal's error per GPa can be many times that, and those tests say nothing of a magnet's slopes."}, "notes": ["The remaining notes are on the crystal's structure and ground state.", "r²SCAN can choose the wrong magnetic order, or give one to a crystal that really has none."], "caution": "Some of these results are doubtful; see the notes after them.", "values": {"gap_slope_with_pressure_meV_per_GPa": -99.9, "gap_slope_with_log_volume_eV": 4.7, "least_direct_gap_slope_with_log_volume_eV": 2.99, "log_moment_slope_with_log_volume": 4.73, "hydrostatic_bulk_modulus_GPa": 47.0}, "structure": {"cell": {"a": 8.281, "b": 9.067, "c": 4.449}, "sites": [["Mg", "4c", 0, 0.1077, 0.25], ["Mg", "8g", 0.24, 0.3799, 0.25], ["Mo", "4c", 0, 0.6603, 0.25], ["N", "4c", 0, 0.8719, 0.25], ["N", "8g", 0.2275, 0.6198, 0.25]], "relaxed_in": "r²SCAN", "starting_structure": "a guess, made by putting other elements into a known structure and scaling its cell"}, "ground_state": {"method": "r²SCAN", "program": "dft", "energy_above_hull_meV_per_atom": 217, "band_gap_eV": 0.11, "magnetic_order": "antiferromagnetic"}, "notes_on_the_results": {"notes": ["With 1% less and more volume (steps of 0.01 in ln V), and the shape and atoms relaxed, in the same magnetic order, the pressure changes by +0.49 and −0.45 GPa, which is a bulk modulus of 47.0 GPa. Each 1% of volume changes a by −0.25%, b by 1.14% and c by 0.12%.", "The r²SCAN gap changes by −50 meV when squeezed and by +44 meV when stretched, so dE/d ln V is 4.70 eV and dE/dP is −99.9 meV per GPa.", "The least direct gap changes by −32 meV when squeezed and by +27 meV when stretched, so its dE/d ln V is 2.99 eV and its dE/dP is −63.5 meV per GPa.", "The integral of the spin density's size, which is 0.13 μB per atom, changes by −5.58% when squeezed and by +3.88% when stretched, so d ln m/d ln V is 4.73.", "Its elastic constants give a hydrostatic bulk modulus of 44.1 GPa instead, so the modulus and any slopes are rough.", "The remaining notes are on the crystal's structure and ground state.", "Calculated moments can open a gap as narrow as this crystal's in one that is really a metal, as r²SCAN's do in TaSe₂, though a real gap may also be wider."]}, "run_times": {"this_property": ["r²SCAN relaxation in a fixed cell, 8 runs (14 atoms, 216 k-points, spin-polarised): from 19 s (2 steps) to 35 s (5 steps) on 16 vCPUs (AMD EPYC), summing to 3.7 min.", "r²SCAN single point with band energies, 3 runs (14 atoms, 216 k-points, bands at 152 k-points, spin-polarised): 22 to 31 s each on 16 vCPUs (AMD EPYC), summing to 80 s.", "Together these used 80 vCPU-minutes."]}}